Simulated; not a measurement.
{"formula": "Cu3Sn", "space_group": "Pmmn", "property": "core-level shift in X-ray photoemission", "of": {"line": "Sn 3d", "reference": "white tin, in space group 141"}, "method": {"name": "r²SCAN without spin–orbit coupling, with a core electron lifted to the Fermi level on one atom in a supercell of 32 atoms, and the valence electrons relaxed (ΔSCF). Our own script subtracts the reference crystal's result", "program": "VASP 6.6.1", "known_error": "In our tests on 43 lines of metals it missed the measured shifts by 0.3 eV on average, and Pd's and Pt's in intermetallics were about 0.6 too high."}, "notes": ["A positive shift is a higher binding energy than the reference's. The initial-state part is from the level's depth in the ground state, and the screening part is positive where the hole is screened less well than in the reference. Satellites, vibrations and surfaces are left out.", "The level's depth is from the crystal's own cell, and the screening part from two runs of the supercell with the same settings, with the hole and without. There the hole's atom is a species of its own, and the others may have softer PAW files.", "The reference was calculated at its measured structure.", "The remaining notes are on the crystal's structure and ground state.", "r²SCAN puts grey tin, the reference for Sn, about 0.1 eV per atom too far below white tin, the metal (against the real difference in Mehl et al., arXiv:2010.07168). So a metal's formation energy can be about 0.1 eV too high for each Sn atom, as our fit to measured intermetallics also finds, with a wide scatter. That changes its energy above the hull only where elemental Sn is a competing phase."], "caution": "The crystal's structure or ground state is in some doubt; see the notes after the results.", "values": {"binding_energy_from_the_fermi_level_eV": 485.1, "binding_energy_shift_eV": 0.2, "initial_state_part_eV": 0.08, "screening_part_eV": 0.13, "counted_from": "the Fermi level", "reference_counted_from": "the Fermi level"}, "structure": {"origin_choice": 2, "cell": {"a": 4.288, "b": 5.46, "c": 4.792}, "sites": [["Cu", "2a", 0.25, 0.25, 0.201], ["Cu", "4e", 0.25, 0.503, 0.6553], ["Sn", "2b", 0.25, 0.75, 0.1578]], "relaxed_in": "r²SCAN", "starting_structure": "a calculated one from the Materials Project"}, "ground_state": {"method": "r²SCAN", "program": "our DFT code", "energy_above_hull_meV_per_atom": 32, "magnetic_order": "none"}, "notes_on_the_results": {"notes": ["The remaining notes are on the crystal's structure and ground state.", "Another structure of this formula, one from the Materials Project in space group P6_3/mmc, lies 5 meV per atom below the crystal."]}, "run_times": {"this_property": ["VASP, r²SCAN ground state with its core levels, 2 runs: 51 s (2 atoms, 4,320 k-points) and 1.8 min (8 atoms, 784 k-points) on 16 vCPUs.", "VASP, r²SCAN ΔSCF core-level binding energy from a ground state and a core-hole run, 2 runs (32 atoms): 2.8 min (3×3×3 k-mesh) and 17 min (4×4×4 k-mesh) on 16 vCPUs.", "Together these used 5.9 vCPU-hours.", "Its runs, timed or not, include those on its reference."]}}